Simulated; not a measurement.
{"material": "amorphous P₀.₉La₀.₁O₂.₄ on GaN", "family": "amorphous insulators on GaN and silicon carbide", "design": {"channel": "GaN", "host": "P", "guest": "La", "share": 0.1, "nitrogen": 0}, "what": "one cell of amorphous P₀.₉La₀.₁O₂.₄", "formula": "La3O77P29", "method": "Quenched from the melt with the learned potential PET-MAD, which also gave the vibrations, and relaxed with its cell in r²SCAN (our DFT code). The gap with vibrations is from one snapshot, so its difference from the gap at rest is noisy. A gap is at Γ. It passes over one filled level for every 20 anions, and up to as many empty ones that are spread over fewer than ten atoms. The optical permittivity is from r²SCAN in VASP.", "check_against_measurements": {"summary": "Barriers for holes were compared with 18 photoemission values from three groups, mostly of simple oxides on GaN. A change of insulator within one group's values was 0.63 eV off, against 1.03 eV for predicting no change, but among the metal oxides alone it was hardly better than predicting no change. Barriers for electrons failed the same check (1.6 eV off, no better than no change), and oxynitrides, the interface's own dipole and the other properties are unchecked.", "properties": {"barrier for holes": {"bar": "missed, with an error in a change of 0.63 eV, where 0.5 was allowed and predicting no change gives 1.03", "least_change_taken_as_resolved": "0.65 eV"}}, "failed": {"barrier for electrons": "an error in a change of 1.63 eV, against a bar of 0.50 and 1.60 for predicting no change"}}, "known_limit": "Against 12 measured cases on GaN and SiC, ten of this method's conduction edges were within about 0.8 eV, as often high as low. MgO's was about 3 eV too low, and that of an oxide of Al and Ti 1.5 eV too high. So a change in the barrier for electrons between insulators was no better than predicting none.", "caveats": ["By our own rule, a cell is partly crystallised if its cations' strongest Bragg peak is over half a perfect crystal's. Glassy ones have 0.15 to 0.4 of it, and some lie between.", "The hybrid's gaps of these glasses can miss those of real films by about 2 eV either way. Silica's is 9.9 eV against a measured 8.9 (Afanas'ev and Stesmans, 2000), and MgO's barriers on GaN are 2.3 eV for holes and 0.1 for electrons, against a measured 1.2 and 2.8 (Supardan and colleagues, 2019)."], "quench_ps": 14.4, "partly_crystallised": false, "density_g_cm3": 2.466, "optical_permittivity_zz": 2.264, "gap_ev": {"r2scan": 4.727, "hse06": 6.222, "dielectric_dependent_pbe0": 9.018, "dielectric_dependent_pbe0_with_vibrations": 8.726}, "cations": {"La": {"anions_around": 8.0, "median_bond_angstrom": 2.55}, "P": {"anions_around": 4.0, "median_bond_angstrom": 1.56}}, "largest_force_left_ev_angstrom": 0.05, "structure_from_learned_potential": {"lattice_angstrom": [[12.122, 0.0, 0.0], [0.0, 12.122, 0.0], [0.0, 0.0, 12.122]], "sites_fractional": [["P", 0.0214, 0.555, 0.3209], ["La", 0.8076, 0.6821, 0.7667], ["P", 0.7325, 0.0641, 0.7431], ["O", 0.3374, 0.6431, 0.4868], ["P", 0.8243, 0.5936, 0.4803], ["O", 0.0444, 0.7119, 0.7258], ["P", 0.7024, 0.2691, 0.3473], ["O", 0.2173, 0.7614, 0.8331], ["O", 0.5094, 0.9998, 0.8574], ["O", 0.1481, 0.5737, 0.8483], ["O", 0.9172, 0.3188, 0.691], ["P", 0.7287, 0.505, 0.0004], ["O", 0.7642, 0.6161, 0.2462], ["O", 0.8686, 0.933, 0.0567], ["O", 0.0297, 0.4576, 0.5777], ["O", 0.8714, 0.005, 0.4993], ["O", 0.096, 0.2635, 0.6124], ["O", 0.5654, 0.3478, 0.1231], ["La", 0.3015, 0.6342, 0.2314], ["P", 0.1743, 0.4167, 0.0555], ["P", 0.5468, 0.833, 0.2291], ["P", 0.5101, 0.4642, 0.0669], ["O", 0.6842, 0.3872, 0.614], ["O", 0.8315, 0.5665, 0.0533], ["O", 0.6775, 0.1528, 0.3323], ["O", 0.8337, 0.2681, 0.8781], ["O", 0.2454, 0.4082, 0.3056], ["P", 0.4374, 0.9149, 0.7926], ["P", 0.2222, 0.2382, 0.5978], ["O", 0.0423, 0.815, 0.0182], ["O", 0.2632, 0.1009, 0.8981], ["O", 0.508, 0.8567, 0.7077], ["O", 0.752, 0.3816, 0.0403], ["O", 0.8876, 0.7453, 0.1312], ["O", 0.3972, 0.8357, 0.8828], ["O", 0.0347, 0.4266, 0.3212], ["O", 0.442, 0.5118, 0.1567], ["O", 0.8243, 0.1445, 0.71], ["P", 0.6843, 0.3037, 0.1173], ["O", 0.6268, 0.8209, 0.1344], ["P", 0.9547, 0.9931, 0.3871], ["P", 0.7039, 0.3902, 0.497], ["O", 0.5492, 0.1864, 0.945], ["O", 0.7924, 0.3063, 0.4381], ["O", 0.6287, 0.713, 0.6063], ["O", 0.3237, 0.6843, 0.0044], ["P", 0.1389, 0.8678, 0.1001], ["P", 0.1404, 0.3564, 0.2773], ["O", 0.7336, 0.3348, 0.2395], ["O", 0.728, 0.5233, 0.8818], ["O", 0.1781, 0.7751, 0.1713], ["O", 0.3067, 0.8151, 0.6146], ["P", 0.7166, 0.7996, 0.3797], ["O", 0.4353, 0.663, 0.677], ["O", 0.4819, 0.4423, 0.9528], ["O", 0.9994, 0.8817, 0.384], ["O", 0.4235, 0.1681, 0.7726], ["O", 0.7359, 0.5055, 0.443], ["O", 0.8675, 0.7676, 0.9257], ["O", 0.8911, 0.05, 0.2977], ["O", 0.8467, 0.5867, 0.5983], ["O", 0.2255, 0.0708, 0.3071], ["P", 0.0293, 0.3678, 0.6566], ["O", 0.7453, 0.9863, 0.8333], ["O", 0.6036, 0.7604, 0.3421], ["P", 0.549, 0.7195, 0.6984], ["P", 0.5293, 0.1321, 0.8416], ["P", 0.1531, 0.6727, 0.7601], ["O", 0.0641, 0.4346, 0.9748], ["O", 0.2339, 0.8769, 0.9994], ["O", 0.7096, 0.009, 0.6251], ["O", 0.7879, 0.85, 0.296], ["O", 0.2231, 0.1674, 0.4896], ["O", 0.1208, 0.619, 0.3406], ["P", 0.0525, 0.485, 0.8579], ["P", 0.9134, 0.8241, 0.0249], ["P", 0.3073, 0.1061, 0.788], ["O", 0.5996, 0.6985, 0.8086], ["O", 0.0908, 0.3943, 0.7721], ["O", 0.6125, 0.3454, 0.4106], ["O", 0.3005, 0.3275, 0.6049], ["O", 0.2588, 0.3558, 0.9971], ["O", 0.7009, 0.8852, 0.4772], ["O", 0.2363, 0.1435, 0.6891], ["O", 0.344, 0.9837, 0.7404], ["O", 0.6268, 0.5389, 0.0698], ["O", 0.1878, 0.5261, 0.1115], ["P", 0.328, 0.6976, 0.5949], ["P", 0.9046, 0.2217, 0.7924], ["La", 0.7308, 0.0014, 0.1799], ["O", 0.1076, 0.2465, 0.3361], ["O", 0.1138, 0.3385, 0.1521], ["O", 0.0469, 0.0821, 0.4319], ["O", 0.9651, 0.5753, 0.2052], ["O", 0.4368, 0.777, 0.2236], ["O", 0.5571, 0.9508, 0.2707], ["O", 0.9278, 0.5731, 0.4081], ["P", 0.29, 0.7794, 0.9395], ["P", 0.1561, 0.131, 0.3819], ["O", 0.943, 0.5308, 0.8347], ["O", 0.1057, 0.9761, 0.1373], ["P", 0.8517, 0.6292, 0.1657], ["O", 0.0114, 0.1671, 0.8028], ["P", 0.7905, 0.9289, 0.5619], ["O", 0.7059, 0.1865, 0.0996], ["O", 0.8383, 0.8431, 0.6334], ["O", 0.2345, 0.6287, 0.6721], ["O", 0.7787, 0.7052, 0.4441], ["O", 0.6209, 0.1366, 0.7496]]}, "structure_after_r2scan": {"lattice_angstrom": [[11.455, 0.487, -0.286], [0.487, 12.787, 0.248], [-0.286, 0.248, 11.741]], "sites_fractional": [["P", 0.0154, 0.5415, 0.3184], ["La", 0.8329, 0.6653, 0.7735], ["P", 0.7668, 0.071, 0.7421], ["O", 0.3388, 0.644, 0.4568], ["P", 0.813, 0.6011, 0.473], ["O", 0.0557, 0.6946, 0.749], ["P", 0.6559, 0.3145, 0.3564], ["O", 0.2663, 0.7169, 0.8203], ["O", 0.5477, 0.9578, 0.8437], ["O", 0.1951, 0.5412, 0.8301], ["O", 0.9175, 0.3358, 0.6859], ["P", 0.7339, 0.5091, 0.9835], ["O", 0.7442, 0.6333, 0.2229], ["O", 0.8187, 0.9333, 0.0629], ["O", 0.0435, 0.4579, 0.5762], ["O", 0.8962, 0.973, 0.5109], ["O", 0.1007, 0.2632, 0.6037], ["O", 0.5651, 0.3666, 0.0748], ["La", 0.3028, 0.65, 0.2402], ["P", 0.223, 0.4024, 0.0925], ["P", 0.5103, 0.8655, 0.236], ["P", 0.4951, 0.4875, 0.0529], ["O", 0.6294, 0.447, 0.616], ["O", 0.8237, 0.5885, 0.0289], ["O", 0.6248, 0.2079, 0.3438], ["O", 0.8075, 0.2811, 0.8618], ["O", 0.2542, 0.3666, 0.3551], ["P", 0.45, 0.8925, 0.794], ["P", 0.2322, 0.2167, 0.6047], ["O", 0.0066, 0.8423, 0.992], ["O", 0.2632, 0.0684, 0.9242], ["O", 0.4973, 0.8357, 0.6944], ["O", 0.7745, 0.4029, 0.0561], ["O", 0.8867, 0.7464, 0.1202], ["O", 0.4153, 0.8227, 0.894], ["O", 0.0327, 0.4193, 0.3209], ["O", 0.4599, 0.5244, 0.166], ["O", 0.8239, 0.1663, 0.6921], ["P", 0.6906, 0.3287, 0.1178], ["O", 0.5792, 0.862, 0.1301], ["P", 0.9526, 0.9921, 0.382], ["P", 0.6566, 0.4385, 0.4984], ["O", 0.5822, 0.097, 0.9835], ["O", 0.7471, 0.3427, 0.4581], ["O", 0.6381, 0.711, 0.5922], ["O", 0.3449, 0.6882, 0.0293], ["P", 0.1214, 0.8642, 0.0727], ["P", 0.1455, 0.339, 0.3006], ["O", 0.7047, 0.3683, 0.2467], ["O", 0.7459, 0.5058, 0.8608], ["O", 0.1519, 0.766, 0.1454], ["O", 0.2894, 0.8044, 0.5815], ["P", 0.7113, 0.8154, 0.3772], ["O", 0.441, 0.6555, 0.6521], ["O", 0.4268, 0.4923, 0.9454], ["O", 0.0127, 0.8943, 0.3502], ["O", 0.4325, 0.1324, 0.8108], ["O", 0.7032, 0.5409, 0.4379], ["O", 0.8177, 0.788, 0.9168], ["O", 0.8598, 0.0585, 0.3125], ["O", 0.8498, 0.5867, 0.5936], ["O", 0.2266, 0.0717, 0.305], ["P", 0.0397, 0.3669, 0.653], ["O", 0.8245, 0.0049, 0.8341], ["O", 0.5899, 0.7839, 0.3446], ["P", 0.5555, 0.7084, 0.684], ["P", 0.5542, 0.0818, 0.864], ["P", 0.177, 0.6484, 0.7554], ["O", 0.1424, 0.4026, 0.9719], ["O", 0.212, 0.8519, 0.9609], ["O", 0.7284, 0.0105, 0.6312], ["O", 0.7737, 0.8677, 0.2885], ["O", 0.228, 0.1417, 0.5031], ["O", 0.1156, 0.6002, 0.3465], ["P", 0.1, 0.4623, 0.8608], ["P", 0.874, 0.8372, 0.0163], ["P", 0.3084, 0.0815, 0.8132], ["O", 0.6072, 0.6818, 0.8007], ["O", 0.1162, 0.3753, 0.7703], ["O", 0.5631, 0.4038, 0.4024], ["O", 0.3253, 0.2857, 0.6128], ["O", 0.334, 0.3414, 0.0832], ["O", 0.7029, 0.8893, 0.4836], ["O", 0.2326, 0.1355, 0.713], ["O", 0.3458, 0.9706, 0.7521], ["O", 0.617, 0.5481, 0.0316], ["O", 0.2061, 0.5114, 0.1337], ["P", 0.3242, 0.6935, 0.5679], ["P", 0.8964, 0.2406, 0.7864], ["La", 0.6884, 0.0281, 0.1803], ["O", 0.0931, 0.2369, 0.3482], ["O", 0.1368, 0.3317, 0.1678], ["O", 0.0451, 0.0725, 0.4338], ["O", 0.9576, 0.5704, 0.1954], ["O", 0.3989, 0.8118, 0.2371], ["O", 0.5229, 0.9722, 0.2859], ["O", 0.9086, 0.5544, 0.3962], ["P", 0.3042, 0.7636, 0.9377], ["P", 0.154, 0.1217, 0.3867], ["O", 0.9815, 0.5157, 0.8567], ["O", 0.1175, 0.9704, 0.1098], ["P", 0.8414, 0.6395, 0.1493], ["O", 0.0116, 0.1868, 0.8159], ["P", 0.8017, 0.9186, 0.5725], ["O", 0.7251, 0.217, 0.1142], ["O", 0.8435, 0.8303, 0.6516], ["O", 0.2345, 0.6231, 0.6425], ["O", 0.7911, 0.7162, 0.4292], ["O", 0.6363, 0.1192, 0.7721]]}, "run_times": ["r²SCAN and HSE06 on the channel's crystal in our DFT code (4 atoms): 11 s on 16 vCPUs (Intel Xeon).", "melt, quench and vibrations of the glass with PET-MAD, 6 runs (109 atoms): 1,582 to 3,627 s each on 4 vCPUs (AMD EPYC).", "r²SCAN relaxation of the glass in our DFT code, 6 runs (109 atoms): 420 to 854 s each on 16 vCPUs (AMD EPYC, Intel Xeon).", "levels of the glass in our DFT code, once with HSE06 and twice with dielectric-dependent PBE0, 6 runs (109 atoms): 390 to 1,161 s each on 16 vCPUs (Intel Xeon).", "melt and quench of the insulator on the channel with PET-MAD, 10 runs (286 atoms): 1,241 to 1,899 s each on 16 vCPUs (AMD EPYC).", "r²SCAN relaxation of the stack in our DFT code, 10 runs (376 atoms): 629 to 1,102 s each on 16 vCPUs (Intel Xeon)."]}